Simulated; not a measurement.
{"formula": "SrCu2GeSe4", "space_group": "Ama2", "property": "point defect", "of": {"defect": "Co on Cu's site"}, "method": {"name": "r²SCAN supercell at one k-point, searched from several starting structures in PBEsol, corrected for its size, and set against HSE06's band edges", "program": "VASP 6.6.1, with our DFT code for the band edges and the permittivity, and pydefect 0.10.1 for the correction", "known_error": "Twenty-nine levels of Ti to Cu, nearly all in tetrahedral semiconductors, were 0.2 eV from measured ones on average, but both in gaps of over 3.5 eV were 0.8 too high; formation energies were 0.5 eV off for Schottky and Frenkel pairs, nearly all in halides, and a like calculation of neutral oxygen vacancies was 0.8 eV off."}, "notes": ["Charges from +4 to −4 were calculated, in a supercell of 48 atoms whose images lie 10.8 Å apart. There, at one mean-value k-point, away from Γ, VASP relaxed 50 defect structures with PBEsol, and then, with r²SCAN, the best at each charge that the defect held. A relaxation stops, often at its first step in the second functional, once it is predicted to gain under 4 meV more in the first or 8 meV in the second, and that gain is counted. One that runs out of steps may have up to 50 meV left. The size correction (after Kumagai and Oba) uses a static permittivity of 11.5 to 12.7 by axis.", "The remaining notes are on the crystal's structure and ground state.", "r²SCAN puts Cu's and Ag's filled d levels too high, so such a compound's gap is typically 0.6 to 1.1 eV too narrow, and can close."], "caution": "Some of these results are doubtful; see the notes after them.", "values": {"host_band_gap_eV": 1.7, "stable_charges": [1, 0], "further_charges_may_be_stable": true, "transition_levels": [{"charges": "+1/0", "above_valence_band_eV": 0.75, "below_conduction_band_eV": 0.95}], "formation_energy_with_fermi_level_at_valence_band_top_eV": {"+2": 0.92, "+1": 0.03, "0": 0.78, "-1": 2.71, "-2": 4.49, "-4": 8.05}, "formation_energy_with_fermi_level_in_mid_gap_eV": 0.78, "growth_for_these_energies": {"favours_the_defect": "most", "chemical_potentials_from_elements_at_0_K_eV": {"Co": -0.44, "Cu": -0.09}, "in_equilibrium_with": ["the phases into which the crystal would decompose, in its place", "elemental Ge", "solid SrSe from the Materials Project", "solid Cu₅Ge₂Se₇ (structure by analogy)", "solid Sr₂Ge₂Se₅ from the Materials Project", "solid Co₂Ge₃Se₃ from the Materials Project"]}, "unpaired_electrons": {"+1": 3, "0": 2}, "capture_of_a_carrier": {"charge_before": 1, "captures": "electron", "zero_phonon_line_eV": 0.95, "relaxation_energy_eV": 0.23, "mean_phonon_energy_meV": 20, "huang_rhys_factor": 11.5, "classical_barrier_to_nonradiative_capture_eV": 0.57, "emission_peak_if_radiative_eV": 0.72, "emission_width_at_300_K_eV": 0.26}}, "structure": {"cell": {"a": 10.763, "b": 10.816, "c": 6.57}, "sites": [["Sr", "4a", 0, 0, 0], ["Cu", "8c", 0.1301, 0.2189, 0.4054], ["Ge", "4b", 0.25, 0.3536, 0.903], ["Se", "4b", 0.25, 0.0522, 0.2451], ["Se", "4b", 0.25, 0.3934, 0.2587], ["Se", "8c", 0.0765, 0.2471, 0.7589]], "relaxed_in": "r²SCAN", "starting_structure": "a calculated one from the Materials Project"}, "ground_state": {"method": "r²SCAN", "program": "our DFT code", "energy_above_hull_meV_per_atom": 12, "magnetic_order": "none"}, "notes_on_the_results": {"notes": ["Aligned by the mean electrostatic potential, HSE06's valence-band top lies 0.62 eV below r²SCAN's, and its conduction-band bottom 0.15 eV above r²SCAN's, whose gap is 0.92 eV with the supercell's settings. Unless it is said below, a deep level stays put while those edges move, so its depth changes by that edge's shift.", "No negative state was found to be stable in the gap (though the crossing (0/−1) lies only 0.23 eV inside the conduction band).", "At a charge of +1, with three unpaired electrons and 83% of the atoms' spin on one Co, it has 4 Se at 2.41 to 2.45 Å and 1 Cu at 2.70 Å, where Cu had 4 Se at 2.41 to 2.48 Å and 1 Cu at 2.58 Å. At a charge of 0, with two unpaired electrons and 93% of the atoms' spin on one Co, it has 4 Se at 2.37 to 2.46 Å and 1 Cu at 2.66 Å, where Cu had 4 Se at 2.41 to 2.48 Å and 1 Cu at 2.58 Å.", "These energies put the crystal 12 meV per atom above its competing phases of other formulas, which is within the functional's error, so it is taken as level with them, which narrows the chemical potentials' range or fixes them.", "At a charge of +1 the defect can capture an electron from the conduction-band bottom, which frees 0.95 eV. The atoms then move, by 2.5 amu^½ Å in mass-weighted distance, and give 0.23 eV to phonons, so the emission peaks at 0.72 eV. Of that relaxation, 0.07 eV is the correction for the cell's size, mostly for the ions' polarisation beyond it. The motion and its forces are only those within the cell. By the forces that set off that motion, the phonons' mean energy is 20 meV, and so the Huang–Rhys factor is 11. That makes the band 0.16 eV wide at half its height in the cold, and 0.26 eV at 300 K. The two states' parabolas cross 0.57 eV up, which is the classical barrier to capture without light. Any error in HSE06's gap passes into these energies. Stiff modes rule the phonons' mean energy, so the Huang–Rhys factor is a lower bound. This isn't the light of a transition within Co's own d or f shells, which wasn't calculated. In our tests in GaN, this method's emission peaks were 0.15 to 0.9 eV too low.", "Where Co has a partly filled d or f shell, its levels are less sure, since r²SCAN misplaces such a shell. At a charge of +2 a state with two unpaired electrons lay lowest in PBEsol, but had some of its charge in a band. So the one that was kept, with no unpaired electrons, may be an excited state, and that charge more stable than it seems.", "These numbers aren't settled, and are only for information. With the Fermi level at the valence-band top, the formation energy came out at 6.61 eV at a charge of −3.", "At a charge of −1, where it isn't stable, the last carriers may be the band's own, which only so small a cell holds near the defect. Only the nearest neighbours are listed, so longer bonds may be left out."]}, "run_times": {"this_property": ["Our DFT code, r²SCAN single point (16 atoms, 32 k-points): 11 s on 4 vCPUs (Intel Xeon 6975P-C).", "Our DFT code, HSE06 single point with band energies (16 atoms, 63 k-points, bands at 3 k-points): 6.8 min on 16 vCPUs (Intel Xeon).", "Our DFT code, r²SCAN single point with band energies (16 atoms, 63 k-points, bands at 4 k-points): 29 s on 4 vCPUs (Intel Xeon).", "Our DFT code, r²SCAN DFPT Γ-point phonons, permittivity and Born charges with their ground state (16 atoms, 75 k-points, 320-point k-mesh for the density and further k-points of its own for the field's response): 8.2 min on 16 vCPUs (AMD EPYC).", "pydefect, finite-size charge corrections, 56 runs: 2 to 4 s each on 4 vCPUs, summing to 2.4 min.", "Its runs, timed or not, include those on the perfect crystal, and any on an element, but not those behind its hull of competing phases."]}}